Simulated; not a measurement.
{"formula": "Ag5BiS4", "space_group": "Pmmn", "property": "relaxed structure and formation energy", "method": {"name": "r²SCAN", "program": "dft", "known_error": "On compounds other than oxides and halides in our tests, it missed measured formation enthalpies by 0.06 eV per atom and volumes by 1.6% on average. Its competing phases and elements may have used any of our builds. Put on one zero, their energies agreed within 0.13 meV per atom in nine of ten, but about one magnetic run in fifty ended in another state."}, "notes": ["A learned potential took the relaxation's first steps, and DFT finished it. No distortion of lower symmetry was looked for, except any that an order of spins or orbitals brings, so the crystal may be unstable against one.", "The values with spin–orbit coupling rest on a further run, with no atom moved. All the others leave it out. In our tests on four compounds of Pb, formation energies lay 0.12 eV per atom below measured enthalpies on average without the coupling, and 0.03 below with it.", "The hull is built from a list of measured and predicted phases of these elements, in the same method. Most of those were relaxed by a learned potential and then loosely by DFT, which in a few left the potential's cell as it was.", "In our tests the cohesive energies of 22 transition metals missed by 0.4 eV per atom on average, and a compound carries its elements' errors in proportion.", "Without spin–orbit coupling, which lowers free atoms of Tl, Pb, Bi and Po, the cohesive energy is too high.", "A label such as Ag1 counts that element's sites, in the structure's order.", "The formation energy is relative to fcc Ag, rhombohedral Bi and orthorhombic S₈.", "Its band edges weren't searched for again with spin–orbit coupling, so its gap with that may be too wide. Its two gaps alone don't show whether spin–orbit coupling has inverted the bands.", "r²SCAN puts Cu's and Ag's filled d levels too high, so such a compound's gap is typically 0.6 to 1.1 eV too narrow, and can close."], "caution": "Some of these results are doubtful; see the notes after them.", "structure": {"origin_choice": 2, "cell": {"a": 8.278, "b": 9.642, "c": 5.433}, "sites": [["Ag", "2a", 0.25, 0.25, 0.2425], ["Ag", "8g", 0.0666, 0.5402, 0.2577], ["Bi", "2b", 0.25, 0.75, 0.8455], ["S", "4e", 0.25, 0.0418, 0.9114], ["S", "4f", 0.5192, 0.25, 0.4769]], "relaxed_in": "r²SCAN", "before_relaxation": {"source": "a calculated one from the Alexandria database", "space_group": "Pmmn", "origin_choice": 2, "cell": {"a": 8.33, "b": 9.705, "c": 5.56}, "sites": [["Ag", "2a", 0.25, 0.25, 0.2339], ["Ag", "8g", 0.0665, 0.5487, 0.253], ["Bi", "2b", 0.25, 0.75, 0.8344], ["S", "4e", 0.25, 0.0399, 0.9216], ["S", "4f", 0.5138, 0.25, 0.4777]]}}, "values": {"formation_energy_eV_per_atom": -0.143, "energy_above_hull_meV_per_atom": 60, "cohesive_energy_eV_per_atom": 2.99, "band_gap_eV": 0.25, "gap_is_direct": false, "least_direct_gap_eV": 0.49, "density_g_per_cm3": 6.71, "volume_Å3_per_atom": 21.68, "magnetic_order": "none", "formation_energy_with_spin_orbit_eV_per_atom": -0.113, "band_gap_with_spin_orbit_eV": 0.23, "least_direct_gap_with_spin_orbit_eV": 0.46, "dimensions_of_bonding": 3, "is_polar": false, "nearest_neighbours_Å": {"Ag–S": 2.52, "Bi–S": 2.59}, "neighbours": {"Ag1": "4 S (2 at 2.57 and 2 at 2.70 Å) and 4 Ag at 3.18 Å [AgS₄ tetrahedron, angles 96 to 120°]", "Ag2": "4 S (3 at 2.52 to 2.78 and 1 at 3.12 Å) and 4 Ag at 2.96 to 3.18 Å", "Bi": "4 S (2 at 2.59 and 2 at 2.84 Å) [BiS₄, with angles of 95 and 165°]", "S1": "5 Ag (2 at 2.54, 1 at 2.70 and 2 at 2.78 Å) and 1 Bi at 2.84 Å", "S2": "5 Ag (2 at 2.52, 1 at 2.57 and 2 at 3.12 Å) and 1 Bi at 2.59 Å"}, "shortest_distances_of_other_pairs_Å": {"Ag–Bi": 3.38}, "lowest_mixture_of_other_formulas": [{"formula": "Ag2S", "space_group": "Cmcm", "share_of_atoms": 0.6, "formation_energy_eV_per_atom": -0.125, "structure_is_from": "the Materials Project"}, {"formula": "AgBiS2", "space_group": "P3_121", "share_of_atoms": 0.4, "formation_energy_eV_per_atom": -0.32, "structure_is_from": "our own calculations"}], "energy_above_that_mixture_meV_per_atom": 60}, "notes_on_the_results": {"notes": ["With a gap as narrow as this crystal's, r²SCAN can put the wrong valley lowest, as it does in Ge.", "Through its 4 S, Ag1 shares edges with 4 Ag, and corners with 8 Ag (Ag–S–Ag 103 to 115°) and 4 Bi. Through its 4 S, Ag2 shares edges with 3 Ag and 1 Bi, and corners with 10 Ag (Ag–S–Ag 73 to 167°) and 2 Bi. Through its 4 S, Bi shares edges with 4 Ag, and corners with 12 Ag.", "Another structure of this formula, one built by analogy in space group Cmc2_1, lies 42 meV per atom below the crystal. That structure has a formation energy of −0.184 eV per atom and 21.4 Å³ per atom, and is listed with 20 atoms in its primitive cell. On its own mesh of k-points, that structure's gap is 0.8 eV in r²SCAN (a full calculation, which looks between those k-points, may find it up to 1 eV narrower, or closed).", "No moments survive from a start with parallel spins.", "The band gap is indirect, from the zone-boundary point k = (0, 0, 0.5) to Γ. The least direct gap lies at Γ. Here k is in the reciprocal axes of the conventional cell."]}, "run_times": {"relaxation_and_ground_state": ["The learned potential PET-MAD, first guess at the structure, which DFT may not use (20 atoms): 11 s on 4 vCPUs (Intel Xeon).", "r²SCAN single point, 6 runs (20 atoms): from 13 s (45 k-points, light settings) to 40 s (96 k-points) on 4 vCPUs (AMD EPYC), summing to 2.6 min.", "r²SCAN relaxation (20 atoms, 54 k-points, 7 steps): 17 s on 16 vCPUs (AMD EPYC).", "r²SCAN single point with band energies, 2 runs (20 atoms, 48 k-points): 6 s (bands at 15 k-points) and 17 s (bands at 88 k-points) on 16 vCPUs (AMD EPYC).", "r²SCAN+SOC single point with band energies (20 atoms, 45 k-points, bands at 12 k-points): 27 s on 16 vCPUs (AMD EPYC).", "Together these used 29 vCPU-minutes."]}}